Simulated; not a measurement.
{"formula": "GeS2", "space_group": "Ibam", "property": "lattice thermal conductivity", "of": {"temperature_K": 300}, "method": {"name": "the phonons' Boltzmann equation with three-phonon, four-phonon and isotope scattering, and wave-like tunnelling between branches, on forces from r²SCAN+rVV10", "program": "The DFT code, phono3py 4.13 and FourPhonon 1.3, with our own scripts for the force constants", "known_error": "In our test of r²SCAN+rVV10 near 300 K on 14 crystals of layers or chains, and none of molecules, it was typically a factor of 1.4 from the measured value, and mostly too high."}, "notes": ["The conductivity is a mean over directions, for the perfect lattice as it is at 0 K, whether or not that survives to this temperature.", "The force constants were fitted to the forces in 156 randomly displaced supercells, with Born charges found by perturbation theory with r²SCAN.", "Across weak bonds the value is the least sure: in three layered crystals, other random supercells moved it by 11 to 24%, and the ratio of the best direction to the worst by up to 37%.", "The strongest bonds set the cubic forces' share, which says little of a loosely held atom.", "The carriers' medians are weighted by the heat that each mode carries, and that of the free path needn't be the product of the other two. These medians follow whichever modes still carry the heat, so more scattering can raise them.", "The carriers' speed along a direction is only its part that way, and the figures that name no direction are of the mean.", "Branches are counted from the lowest at each wavevector.", "The phonons' mesh has 1,694 wavevectors, and a listed mode's share of the heat is that of all its equivalent wavevectors together. The modes nearest Γ also stand for the longer waves that the mesh misses, so their shares, and those of the lowest frequencies, depend on the mesh. The four-phonon rates are sampled at random, so the lifetime and share of a mode that is scattered mostly that way can be far off.", "Tunnelling between branches is in the conductivity, and is left out of the shares of the heat and of the medians.", "The grains' walls are taken to scatter every phonon. The values by axis within one grain include tunnelling.", "Wavevectors q are in the reciprocal axes of the conventional cell.", "The remaining notes are on the crystal's structure and ground state.", "The gap in r²SCAN+rVV10 is typically 20 to 30% too narrow, by our tests."], "caution": "The crystal's structure or ground state is in some doubt; see the notes after the results.", "values": {"conductivity_W_per_m_K": 6.8, "conductivity_by_axis_W_per_m_K": {"a": 0.85, "b": 1.1, "c": 18}, "isotopically_pure_conductivity_W_per_m_K": 7.1, "conductivity_in_100_nm_grains_W_per_m_K": 5.2, "conductivity_by_axis_within_one_100_nm_grain_W_per_m_K": {"a": 0.71, "b": 0.95, "c": 14}, "frequency_below_which_heat_is_carried_in_100_nm_grains_cm-1": {"50%": 102, "90%": 236}, "percent_of_heat_by_the_lowest_three_branches_in_100_nm_grains": 38, "lattice_thermal_diffusivity_mm2_per_s": 4.8, "isochoric_heat_capacity_MJ_per_m3_K": 1.41, "heat_carriers": {"median_free_path_nm": 23, "median_speed_km_per_s": 5.4, "median_lifetime_ps": 4.6, "percent_of_heat_capacity_that_carries_half_the_heat": 3.4}, "heat_carriers_along_the_best_direction": {"median_speed_km_per_s": 5.6, "median_lifetime_ps": 4.6, "percent_of_heat_capacity_that_carries_half_the_heat": 2.7}, "heat_carriers_along_the_worst_direction": {"median_speed_km_per_s": 1.2, "median_lifetime_ps": 6.2, "percent_of_heat_capacity_that_carries_half_the_heat": 0.96}, "frequency_below_which_heat_is_carried_cm-1": {"50%": 101, "90%": 229}, "percent_of_heat_by_frequency_cm-1": {"0 to 50": 32, "50 to 100": 16, "100 to 150": 23, "150 to 200": 13, "200 to 250": 10, "250 to 300": 3, "over 300": 4}, "percent_of_heat_by_branch": {"1": 7, "2": 12, "3": 26, "4": 2, "5": 2, "6": 11, "7 to 18": 41}, "modes_that_carry_the_most_heat": [{"branch": 3, "at": "q = (1/11, 1/7, 1/11)", "equivalent_wavevectors": 8, "frequency_cm-1": 36, "speed_km_per_s": 6.6, "lifetime_ps": 19, "percent_of_heat": 2.4}, {"branch": 3, "at": "q = (1/11, 0, 1/11)", "equivalent_wavevectors": 4, "frequency_cm-1": 36, "speed_km_per_s": 6.8, "lifetime_ps": 30, "percent_of_heat": 2.1}, {"branch": 3, "at": "q = (0, 1/7, 1/11)", "equivalent_wavevectors": 4, "frequency_cm-1": 36, "speed_km_per_s": 6.7, "lifetime_ps": 28, "percent_of_heat": 2.0}, {"branch": 3, "at": "q = (0, 0, 1/11)", "equivalent_wavevectors": 2, "frequency_cm-1": 35, "speed_km_per_s": 6.8, "lifetime_ps": 46, "percent_of_heat": 1.9}, {"branch": 3, "at": "q = (1/11, 1/7, 2/11)", "equivalent_wavevectors": 8, "frequency_cm-1": 70, "speed_km_per_s": 6.6, "lifetime_ps": 13, "percent_of_heat": 1.4}, {"branch": 3, "at": "q = (2/11, 0, 1/11)", "equivalent_wavevectors": 4, "frequency_cm-1": 36, "speed_km_per_s": 6.7, "lifetime_ps": 21, "percent_of_heat": 1.2}, {"branch": 3, "at": "q = (2/11, 1/7, 1/11)", "equivalent_wavevectors": 8, "frequency_cm-1": 36, "speed_km_per_s": 6.4, "lifetime_ps": 12, "percent_of_heat": 1.1}, {"branch": 3, "at": "q = (1/11, 2/7, 1/11)", "equivalent_wavevectors": 8, "frequency_cm-1": 38, "speed_km_per_s": 6.0, "lifetime_ps": 10, "percent_of_heat": 0.9}], "heat_capacity_weighted_anharmonic_linewidth_percent_of_frequency": 2.1, "cubic_forces_at_classical_thermal_displacements_percent_of_harmonic": 16, "four_phonon_percent_of_heat_carrying_phonons_scattering": 23, "tunnelling_percent_of_conductivity": 2}, "structure": {"cell": {"a": 5.999, "b": 8.789, "c": 5.859}, "sites": [["Ge", "4a", 0, 0, 0.25], ["S", "8j", 0.2075, 0.1283, 0]], "relaxed_in": "r²SCAN+rVV10", "starting_structure": "a calculated one from the Alexandria database"}, "ground_state": {"method": "r²SCAN+rVV10", "program": "dft", "energy_above_hull_meV_per_atom": 39, "magnetic_order": "none"}, "notes_on_the_results": {"notes": ["The conductivity would be 43% higher without four-phonon scattering, and 5% lower in the relaxation-time approximation.", "Our own correction for the longest sound waves, which phono3py's mesh samples poorly, gives 4% of the conductivity.", "By the fitted force constants, the lowest optical mode at Γ is 78 cm⁻¹, with 100% of its kinetic energy on S; and the lowest mode of the waves that double the cell, at q = (1/2, 1/2, 0), is 19 cm⁻¹, moving the atoms mostly along c, with 53% of its kinetic energy on Ge and 47% on S. Under 40 cm⁻¹ the fit can be off by tens of cm⁻¹, and can hide a weak instability. A mode can be low because its atoms are heavy, so these shares needn't show which atom is held most loosely.", "A separate calculation of its harmonic spectrum, by frozen waves, found no imaginary mode at its own wavevectors.", "The remaining notes are on the crystal's structure and ground state.", "The crystal lies 39 meV per atom above another structure of this formula, a measured one (COD 1528803) in space group I-42d, whose strongest bonds, judged by their lengths, form a three-dimensional network."]}, "run_times": {"this_property": ["Drawing of randomly displaced supercells: 1 s on 4 vCPUs (AMD EPYC).", "r²SCAN+rVV10 single point, 68 runs: from 4 s (30 atoms, 9 k-points) to 10 s (30 atoms, 12 k-points) on 16 vCPUs (AMD EPYC), summing to 8.3 min.", "r²SCAN+rVV10 single point, 92 runs: from 5 s (18 atoms, 12 k-points) to 17 s (24 atoms, 12 k-points) on 4 vCPUs (AMD EPYC), summing to 19 min.", "r²SCAN DFPT permittivity and Born charges with their ground state (6 atoms, 5×5×5 k-mesh, further k-points of its own for the field's response): 5 s on 16 vCPUs (AMD EPYC).", "phono3py and FourPhonon, phonon Boltzmann transport with three-phonon scattering and randomly sampled four-phonon processes, after a fit of force constants to given forces (6 atoms, 1,694 three-phonon q-points): 3.3 min on 16 vCPUs (AMD EPYC).", "Together these used 4.4 vCPU-hours."]}}